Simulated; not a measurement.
{"formula": "C14H18N2O4", "space_group": "P-1", "property": "Bader charges", "method": {"name": "r²SCAN+rVV10, with Bader's analysis of the density", "program": "our DFT code", "known_error": "In our tests on over 100 crystals, our DFT code's and VASP's mean charges of an element differed by 0.01 e in the median, and by about 0.3 e at most, in perchlorates, where our DFT code's match a calculation with all the electrons."}, "notes": ["Sites are numbered by element in the order of the structure's list, and are given only where an element's atoms differ by 0.05 e or more.", "A Bader charge is not an oxidation state: in a salt it's usually smaller, and in an alloy it also counts how the atoms share the space.", "Our own script averages the atoms' charges, and gives any maximum of the density on a bond between two like atoms of a non-metal or metalloid to those atoms.", "The remaining notes are on the crystal's structure and ground state.", "In a crystal of molecules, the gap in r²SCAN+rVV10 was typically 35 to 45% narrower than by G₀W₀ in our tests."], "values": {"mean_charges_e": {"C": 0.34, "H": 0.14, "O": -1.27, "N": -1.1}, "charges_of_unlike_sites_e": {"C1": -0.05, "C2": 0.28, "C3": 0.27, "C4": -0.04, "C5": 1.73, "C6": -0.04, "C7": 0.26, "C8": -0.03, "C9": 0.27, "C10": 0.27, "C11": -0.05, "C12": 1.72, "C13": 0.28, "C14": -0.05, "H1": 0.07, "H2": 0.1, "H3": 0.07, "H4": 0.57, "H5": 0.08, "H6": 0.06, "H7": 0.07, "H8": 0.12, "H9": 0.08, "H10": 0.11, "H11": 0.11, "H12": 0.09, "H13": 0.08, "H14": 0.08, "H15": 0.07, "H16": 0.56, "H17": 0.06, "H18": 0.1}, "mean_basin_volumes_Å3": {"C": 8.6, "H": 5.3, "O": 17.6, "N": 8.7}}, "structure": {"cell": {"a": 7.533, "b": 9.304, "c": 10.432, "alpha": 65.76, "beta": 79.8, "gamma": 68.68}, "sites": [["C", "2i", 0.0534, 0.2097, 0.2472], ["C", "2i", 0.1058, 0.5421, 0.2381], ["C", "2i", 0.1285, 0.7256, 0.3426], ["C", "2i", 0.1313, 0.1134, 0.38], ["C", "2i", 0.1491, 0.673, 0.7706], ["C", "2i", 0.1674, 0.1978, 0.1286], ["C", "2i", 0.2073, 0.7828, 0.0939], ["C", "2i", 0.3176, 0.0049, 0.3946], ["C", "2i", 0.3185, 0.4399, 0.2554], ["C", "2i", 0.3262, 0.6002, 0.3882], ["C", "2i", 0.3541, 0.0922, 0.1429], ["C", "2i", 0.3669, 0.1232, 0.7122], ["C", "2i", 0.4155, 0.6871, 0.1381], ["C", "2i", 0.4312, -0.0058, 0.2756], ["H", "2i", 0.0186, 0.4966, 0.331], ["H", "2i", 0.0174, 0.6987, 0.4218], ["H", "2i", 0.0434, 0.1236, 0.4716], ["H", "2i", 0.0732, 0.2056, 0.8063], ["H", "2i", 0.0526, 0.5429, 0.1473], ["H", "2i", 0.1231, 0.8534, 0.3159], ["H", "2i", 0.1093, 0.274, 0.0252], ["H", "2i", 0.1794, 0.7629, 0.0045], ["H", "2i", 0.1722, 0.9155, 0.069], ["H", "2i", 0.3177, 0.4907, 0.4801], ["H", "2i", 0.3424, 0.3258, 0.3491], ["H", "2i", 0.376, 0.9277, 0.498], ["H", "2i", 0.3817, 0.4112, 0.1629], ["H", "2i", 0.4153, 0.657, 0.4094], ["H", "2i", 0.4419, 0.0827, 0.051], ["H", "2i", 0.4298, 0.5385, 0.7014], ["H", "2i", 0.4813, 0.7626, 0.1576], ["H", "2i", 0.5036, 0.6383, 0.0611], ["O", "2i", 0.2173, 0.6035, 0.89], ["O", "2i", 0.2374, 0.6512, 0.6602], ["O", "2i", 0.2674, 0.1023, 0.8275], ["O", "2i", 0.3106, 0.2325, 0.5953], ["N", "2i", 0.081, 0.7173, 0.2139], ["N", "2i", 0.4196, 0.5419, 0.2719]], "relaxed_in": "r²SCAN+rVV10", "starting_structure": "a measured one from the Crystallography Open Database"}, "ground_state": {"method": "r²SCAN+rVV10", "program": "our DFT code", "energy_above_hull_meV_per_atom": 162, "magnetic_order": "none"}, "notes_on_the_results": {"notes": ["The basins leave out 2% of the cell, where the density is under 0.001 electrons per bohr³.", "The remaining notes are on the crystal's structure and ground state.", "Its volume ends 8% smaller than in the measured structure from which it began. The calculation leaves out thermal and zero-point expansion."]}, "run_times": {"this_property": ["Our DFT code, r²SCAN+rVV10 single point with Bader charges (76 atoms, 72 k-points): 51 s on 16 vCPUs (Intel Xeon)."]}}